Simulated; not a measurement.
{"formula": "C14H17N3S", "space_group": "P-1", "property": "electric field gradients and quadrupole couplings", "method": {"name": "r²SCAN+rVV10", "program": "dft", "known_error": "In our tests on 74 crystals, 83 quadrupole couplings of various elements lay typically 10% from the measured ones, and within 25% four times in five, though small ones can be far off."}, "notes": ["The gradients are for atoms at rest. Vzz is the tensor's principal value of largest size. A coupling is the size of eQVzz/h, for the isotope's tabulated quadrupole moment Q (Stone, IAEA, INDC(NDS)-0833, 2021). A site's number counts its element's sites in the structure's order.", "Our tests had no ²H, and no ¹⁴N in a molecule. Where water or a CH₃, NH₃ or NH₄ group turns, a measured coupling is an average, and can be far smaller."], "caution": "Some of these results are doubtful; see the notes after them.", "values": {"sites": {"C1": {"Vzz_1e21_V_per_m2": -3.89, "asymmetry": 0.08}, "C2": {"Vzz_1e21_V_per_m2": 4.24, "asymmetry": 0.12}, "C3": {"Vzz_1e21_V_per_m2": 1.63, "asymmetry": 0.11}, "C4": {"Vzz_1e21_V_per_m2": 0.7, "asymmetry": 0.2}, "C5": {"Vzz_1e21_V_per_m2": 1.69, "asymmetry": 0.36}, "C6": {"Vzz_1e21_V_per_m2": 3.3, "asymmetry": 0.33}, "C7": {"Vzz_1e21_V_per_m2": 2.96, "asymmetry": 0.27}, "C8": {"Vzz_1e21_V_per_m2": 3.12, "asymmetry": 0.31}, "C9": {"Vzz_1e21_V_per_m2": 3.48, "asymmetry": 0.19}, "C10": {"Vzz_1e21_V_per_m2": 3.36, "asymmetry": 0.18}, "C11": {"Vzz_1e21_V_per_m2": 0.74, "asymmetry": 0.18}, "C12": {"Vzz_1e21_V_per_m2": 1.75, "asymmetry": 0.61}, "C13": {"Vzz_1e21_V_per_m2": 2.02, "asymmetry": 0.57}, "C14": {"Vzz_1e21_V_per_m2": -2.85, "asymmetry": 0.99}, "H1": {"Vzz_1e21_V_per_m2": 2.76, "asymmetry": 0.03, "isotope": "2H", "quadrupole_coupling_size_MHz": 0.19, "highest_NQR_line_MHz": 0.144}, "H2": {"Vzz_1e21_V_per_m2": 2.72, "asymmetry": 0.05, "isotope": "2H", "quadrupole_coupling_size_MHz": 0.188, "highest_NQR_line_MHz": 0.143}, "H3": {"Vzz_1e21_V_per_m2": 2.81, "asymmetry": 0.03, "isotope": "2H", "quadrupole_coupling_size_MHz": 0.194, "highest_NQR_line_MHz": 0.147}, "H4": {"Vzz_1e21_V_per_m2": 2.71, "asymmetry": 0.06, "isotope": "2H", "quadrupole_coupling_size_MHz": 0.187, "highest_NQR_line_MHz": 0.143}, "H5": {"Vzz_1e21_V_per_m2": 2.72, "asymmetry": 0.07, "isotope": "2H", "quadrupole_coupling_size_MHz": 0.188, "highest_NQR_line_MHz": 0.144}, "H6": {"Vzz_1e21_V_per_m2": 2.76, "asymmetry": 0.04, "isotope": "2H", "quadrupole_coupling_size_MHz": 0.191, "highest_NQR_line_MHz": 0.145}, "H7": {"Vzz_1e21_V_per_m2": 3.25, "asymmetry": 0.19, "isotope": "2H", "quadrupole_coupling_size_MHz": 0.225, "highest_NQR_line_MHz": 0.179}, "H8": {"Vzz_1e21_V_per_m2": 2.82, "asymmetry": 0.06, "isotope": "2H", "quadrupole_coupling_size_MHz": 0.195, "highest_NQR_line_MHz": 0.149}, "H9": {"Vzz_1e21_V_per_m2": 2.9, "asymmetry": 0.08, "isotope": "2H", "quadrupole_coupling_size_MHz": 0.2, "highest_NQR_line_MHz": 0.154}, "H10": {"Vzz_1e21_V_per_m2": 2.81, "asymmetry": 0.02, "isotope": "2H", "quadrupole_coupling_size_MHz": 0.194, "highest_NQR_line_MHz": 0.146}, "H11": {"Vzz_1e21_V_per_m2": 2.73, "asymmetry": 0.05, "isotope": "2H", "quadrupole_coupling_size_MHz": 0.189, "highest_NQR_line_MHz": 0.144}, "H12": {"Vzz_1e21_V_per_m2": 2.8, "asymmetry": 0.03, "isotope": "2H", "quadrupole_coupling_size_MHz": 0.193, "highest_NQR_line_MHz": 0.146}, "H13": {"Vzz_1e21_V_per_m2": 2.69, "asymmetry": 0.06, "isotope": "2H", "quadrupole_coupling_size_MHz": 0.186, "highest_NQR_line_MHz": 0.142}, "H14": {"Vzz_1e21_V_per_m2": 3.22, "asymmetry": 0.16, "isotope": "2H", "quadrupole_coupling_size_MHz": 0.223, "highest_NQR_line_MHz": 0.176}, "H15": {"Vzz_1e21_V_per_m2": 2.79, "asymmetry": 0.03, "isotope": "2H", "quadrupole_coupling_size_MHz": 0.193, "highest_NQR_line_MHz": 0.146}, "H16": {"Vzz_1e21_V_per_m2": 2.93, "asymmetry": 0.09, "isotope": "2H", "quadrupole_coupling_size_MHz": 0.202, "highest_NQR_line_MHz": 0.156}, "H17": {"Vzz_1e21_V_per_m2": 2.93, "asymmetry": 0.09, "isotope": "2H", "quadrupole_coupling_size_MHz": 0.202, "highest_NQR_line_MHz": 0.157}, "N1": {"Vzz_1e21_V_per_m2": -7.02, "asymmetry": 0.3, "Vzz_axis": "towards a neighbouring C", "isotope": "14N", "quadrupole_coupling_size_MHz": 3.47, "highest_NQR_line_MHz": 2.86}, "N2": {"Vzz_1e21_V_per_m2": -6.07, "asymmetry": 0.39, "Vzz_axis": "at 86° to the line to its nearest atom, an H", "isotope": "14N", "quadrupole_coupling_size_MHz": 3.0, "highest_NQR_line_MHz": 2.54}, "N3": {"Vzz_1e21_V_per_m2": -8.58, "asymmetry": 0.02, "Vzz_axis": "at 87° to its shortest bond (to C)", "isotope": "14N", "quadrupole_coupling_size_MHz": 4.24, "highest_NQR_line_MHz": 3.2}, "S": {"Vzz_1e21_V_per_m2": 19.2, "asymmetry": 0.8, "isotope": "33S", "quadrupole_coupling_size_MHz": 32.2, "highest_NQR_line_MHz": 17.7}}}, "structure": {"cell": {"a": 8.587, "b": 8.328, "c": 10.686, "alpha": 85.18, "beta": 69.2, "gamma": 65.82}, "sites": [["C", "2i", 0.0057, 0.0091, 0.3106], ["C", "2i", 0.0309, 0.1744, 0.1105], ["C", "2i", 0.0621, 0.8401, 0.7566], ["C", "2i", 0.1069, 0.5305, 0.1741], ["C", "2i", 0.1968, 0.0536, 0.0187], ["C", "2i", 0.2311, 0.6975, 0.6732], ["C", "2i", 0.224, 0.23, 0.3969], ["C", "2i", 0.2354, 0.4759, 0.2525], ["C", "2i", 0.277, 0.1115, 0.8933], ["C", "2i", 0.2933, 0.8766, 0.0424], ["C", "2i", 0.2971, 0.2446, 0.504], ["C", "2i", 0.4381, 1.0034, 0.7991], ["C", "2i", 0.4525, 0.7666, 0.9491], ["C", "2i", 0.4689, 0.1752, 0.1771], ["H", "2i", -0.0103, 0.4976, 0.224], ["H", "2i", 0.0341, 0.6989, 0.9264], ["H", "2i", 0.0557, 0.6732, 0.1672], ["H", "2i", 0.0779, 0.3131, 0.4273], ["H", "2i", 0.1629, 0.5423, 0.3531], ["H", "2i", 0.176, 0.4674, 0.0723], ["H", "2i", 0.1959, 0.806, 0.499], ["H", "2i", 0.2106, 0.2471, 0.8715], ["H", "2i", 0.242, 0.8242, 0.1364], ["H", "2i", 0.2277, 0.2017, 0.5986], ["H", "2i", 0.2388, 0.0958, 0.3829], ["H", "2i", 0.2761, 0.3805, 0.5217], ["H", "2i", 0.3471, 0.5176, 0.2065], ["H", "2i", 0.3988, 0.6256, 0.4754], ["H", "2i", 0.4435, 0.1634, 0.4733], ["H", "2i", 0.4918, 0.0562, 0.7056], ["H", "2i", 0.5208, 0.6335, 0.9736], ["N", "2i", 0.0564, 0.8882, 0.3709], ["N", "2i", 0.2822, 0.7165, 0.5412], ["N", "2i", 0.3124, 0.2866, 0.2686], ["S", "2i", 0.3538, 0.5201, 0.7373]], "relaxed_in": "r²SCAN+rVV10", "starting_structure": "a measured one from the Crystallography Open Database"}, "ground_state": {"method": "r²SCAN+rVV10", "program": "dft", "energy_above_hull_meV_per_atom": 174, "magnetic_order": "none"}, "notes_on_the_results": {"notes": ["By Löwdin's projections, N1's p orbital along the axis of Vzz holds 1.48 electrons, and the two across it 1.15 each on average; N2's p orbital along the axis of Vzz holds 1.60 electrons, and the two across it 1.29 each on average; N3's p orbital along the axis of Vzz holds 1.56 electrons, and the two across it 1.17 each on average. These counts move charge from anions to cations, so they compare only between sites with like neighbours, and to about 0.03 electron. In our tests such counts followed large changes of a gradient, but not always those of about 10%.", "Where the asymmetry is near 1, Vzz's sign and axis say little.", "The remaining notes are on the crystal's structure and ground state.", "Its volume ends 8% smaller and its cell's b ends 6% shorter than in the measured structure from which it began. The calculation leaves out thermal and zero-point expansion.", "In our tests on crystals of molecules, so narrow a gap in r²SCAN+rVV10 was typically 25 to 40% narrower than HSE06's, which may itself be too narrow."]}, "run_times": {"this_property": ["r²SCAN+rVV10 single point with electric field gradients (70 atoms, 75 k-points): 29 s on 16 vCPUs (Intel Xeon).", "r²SCAN+rVV10 single point (70 atoms, 75 k-points): 61 s on 16 vCPUs (Intel Xeon).", "Together these used 24 vCPU-minutes."]}}